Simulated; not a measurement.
{"material": "amorphous SiO₂/largely crystalline HfO₂ with an oxide layer of 75% Zr and 25% B", "family": "dipole layers between amorphous silica and largely crystalline hafnia", "design": {"dopant": "B", "codopant": "Zr", "share": 75}, "added_cations_1e14_per_cm2": {"B": 1.81, "Zr": 5.44}, "method": "Learned potentials made this structure. NEP89 quenched the two films, and PET-MAD relaxed them, and then, with every mass set to 25 u, melted the middle of the stack at 5000 K, held it at 3200 K for 4.5 ps, cooled it to 1400 K in 9 ps and then to 100 K, and relaxed it. r²SCAN at 500 eV (PAW, Γ point, dipole correction) then relaxed it for up to 12 steps, towards 0.12 eV/Å. Atoms tagged 0 stayed where the potentials put them, and those tagged 2 moved as one body. The undoped stacks' and crystalline oxides' values were calculated beforehand in the DFT code, with the same PAW files. A threshold shift is the vacuum step of a blank, which is the same stack with a layer of HfO₂, less this stack's.", "check_against_measurements": "This method missed its check: for six elements, differences between mean shifts were 0.32 V off, where 0.25 was allowed and predicting no change gives 0.44. That supports a large change's direction, and not its size. The other quantities are unchecked. No measured shift was compared for B. No measured shift was compared for Zr.", "limits": "There is no silicon channel, gate metal or fixed charge, and the layer was put at the interface by hand. The potentials have no explicit long-range electrostatics. PET-MAD's energies favour large dipoles more than r²SCAN's do, so it probably exaggerates differences between layers. The slab's free faces can set its gap. The melt's height is fixed by an assumed volume for each oxide, which the added thickness mostly repeats.", "note": "This is one small glass. Its step scatters from glass to glass by 0.6 to 1.2 V, depending on the layer, so only the mean of many is a prediction. A state's shares are as the DFT code divides it among the atoms, and another division would give other shares.", "zero_of_the_shifts": "The blank only adds HfO₂ to HfO₂, which should shift nothing, yet its vacuum step lies 0.26 ± 0.05 V from that of the stack with no layer, for an unknown cause. So the zero of these shifts is unsure by about that much, and those from the blank were mostly more negative than the measured ones. This layer's mean shift is negative from the blank and positive from the stack with no layer, so the calculation doesn't show which way it moves a threshold.", "threshold_shift_of_all_cells_V": {"mean": -0.106, "standard_error": 0.074, "cells": 128, "mean_from_the_stack_with_no_layer": 0.158}, "r2SCAN": {"vacuum_step_hafnia_less_silica_eV": -1.405, "slab_gap_eV": 4.044, "highest_filled_state_shares": {"O": 0.94, "Si": 0.0, "Hf": 0.05, "B": 0.0, "Zr": 0.0}, "lowest_empty_state_shares": {"O": 0.39, "Si": 0.0, "Hf": 0.15, "B": 0.01, "Zr": 0.45}, "threshold_shift_V": 0.054, "largest_force_left_eV_per_angstrom": 0.106, "dopants": {"B": {"effective_coordination_number": 2.96, "oxygen_bond_angstrom": 1.364, "share_of_its_oxygens_on_Si": 0.33, "share_of_its_oxygens_on_Hf": 0.5}, "Zr": {"effective_coordination_number": 4.69, "oxygen_bond_angstrom": 2.039, "share_of_its_oxygens_on_Si": 0.33, "share_of_its_oxygens_on_Hf": 0.54}}, "Si_O_Si_bridges": 43, "oxygens_on_one_Si": 10, "O_O_bonds": 0}, "structure_from_the_learned_potentials": {"cell_angstrom": [10.5, 10.5, 29.0], "elements": "O O O O Si O O Si O Si O Si O O O O O Si Si O O Si Si Si O Si O O O Si O O O Si Si O O O Si O Si O O Si O Si O O Si O O O O O Si O O O O O O Si O Si Si O O O Si O O Si O O Hf O O O O O Hf O Hf Hf O O O Hf Hf O Hf Hf O O Hf Hf O O O O O O O O O Hf O O Hf Hf O O O O O O O Hf O O O Hf Hf Hf O Hf Hf O O O Hf O O O Hf O O O Hf O Hf O Hf O O O O O O B O O Zr Zr O B O O O O O Zr O O Zr Zr Zr", "tags": "11101010110011101010101001111111010100000111000000000001100111001111000111221212221211212222211111112212122121221211212111211122221221122111212211111111111111111111111", "positions_angstrom": [[0.164, 7.216, 15.939], [5.052, 4.878, 14.699], [10.037, 3.893, 11.932], [5.884, 2.443, 5.613], [0.643, 3.025, 11.135], [0.564, 1.267, 5.528], [3.534, 3.131, 12.742], [8.22, 1.629, 8.413], [6.15, 5.729, 11.043], [2.543, 5.474, 10.326], [4.979, 0.571, 7.378], [3.121, 4.092, 7.796], [6.361, 1.574, 12.038], [0.51, 8.903, 10.056], [8.526, 6.017, 12.083], [8.508, 2.124, 5.374], [8.441, 5.765, 9.491], [9.2, 8.319, 5.99], [1.653, 8.284, 9.112], [8.0, 7.351, 5.384], [5.369, 0.353, 10.106], [5.835, 0.018, 8.632], [4.909, 6.588, 11.51], [1.862, 1.843, 8.89], [3.276, 1.653, 5.744], [4.406, 8.182, 8.924], [8.293, 1.712, 10.03], [3.478, 4.893, 9.146], [2.084, 5.554, 14.72], [0.606, 5.7, 15.418], [7.552, 3.745, 11.208], [1.84, 6.751, 9.646], [7.012, 6.582, 7.661], [9.99, 5.381, 12.592], [3.934, 6.487, 6.283], [3.08, 9.063, 9.23], [9.583, 1.3, 7.61], [5.411, 6.386, 5.588], [4.66, 1.943, 6.563], [0.157, 7.94, 5.341], [6.974, 6.236, 6.06], [8.782, 1.781, 12.699], [2.988, 1.903, 10.098], [7.782, 2.185, 11.506], [1.915, 0.639, 7.799], [9.534, 1.0, 6.006], [1.792, 3.168, 7.928], [2.84, 7.321, 5.424], [8.152, 7.243, 8.622], [7.395, 0.229, 8.225], [2.162, 9.77, 5.538], [4.149, 7.168, 7.724], [7.429, 4.682, 5.742], [3.195, 5.057, 6.508], [1.643, 8.293, 5.921], [3.812, 0.64, 12.19], [4.772, 7.708, 10.408], [9.048, 9.944, 5.739], [7.467, 2.858, 7.655], [3.5, 5.821, 11.606], [1.619, 4.252, 10.74], [5.33, 0.391, 11.714], [4.41, 3.12, 7.652], [1.981, 0.748, 6.153], [2.96, 1.956, 11.788], [0.468, 2.12, 9.784], [5.712, 8.938, 8.427], [1.367, 1.983, 12.162], [7.337, 3.072, 6.047], [9.196, 7.953, 7.593], [1.437, 8.235, 7.518], [7.678, 5.291, 10.86], [7.721, 10.076, 14.498], [0.389, 8.6, 20.013], [2.199, 0.537, 23.231], [0.446, 6.936, 23.655], [9.087, 3.551, 18.013], [2.202, 9.784, 21.647], [5.464, 8.852, 18.003], [5.7, 9.791, 21.643], [9.198, 0.538, 23.229], [5.699, 7.264, 21.844], [9.464, 10.23, 19.653], [5.699, 0.541, 23.228], [4.2, 5.984, 19.594], [7.654, 0.741, 19.652], [5.699, 2.014, 21.838], [7.211, 7.511, 18.212], [7.45, 8.378, 22.127], [7.45, 4.495, 23.6], [5.699, 5.79, 23.232], [0.451, 3.123, 22.129], [3.95, 4.495, 23.604], [0.946, 3.448, 19.282], [2.228, 4.89, 19.588], [0.572, 2.763, 17.297], [9.572, 1.014, 17.722], [3.826, 3.482, 19.988], [7.507, 1.658, 16.013], [0.525, 0.756, 20.035], [0.449, 4.493, 23.6], [9.2, 7.259, 21.834], [9.996, 10.183, 15.692], [7.452, 6.938, 23.654], [5.72, 3.243, 17.935], [7.45, 3.128, 22.126], [2.199, 7.256, 21.841], [9.086, 6.671, 18.155], [3.948, 8.376, 22.131], [9.054, 4.98, 19.415], [7.45, 9.746, 23.602], [0.448, 9.743, 23.598], [7.422, 3.387, 19.984], [2.199, 2.006, 21.839], [5.541, 6.567, 17.172], [3.98, 8.707, 20.052], [3.947, 6.936, 23.659], [5.587, 4.472, 19.538], [9.2, 2.009, 21.84], [9.481, 8.7, 13.069], [5.363, 8.704, 14.751], [6.324, 10.326, 15.971], [3.949, 3.127, 22.129], [5.761, 10.128, 19.546], [7.414, 8.643, 19.877], [2.214, 10.326, 19.461], [2.199, 5.787, 23.232], [5.699, 4.542, 21.645], [3.949, 1.686, 23.655], [3.951, 9.745, 23.604], [0.537, 7.421, 18.269], [7.448, 1.688, 23.653], [9.197, 9.787, 21.644], [0.394, 5.926, 19.756], [7.534, 2.188, 18.166], [9.2, 4.536, 21.643], [0.449, 1.685, 23.658], [4.042, 0.728, 19.376], [3.876, 7.553, 18.388], [2.038, 1.239, 17.846], [9.199, 5.789, 23.226], [6.063, 0.739, 17.827], [0.45, 8.373, 22.126], [2.202, 4.535, 21.648], [9.965, 9.262, 17.859], [5.728, 9.512, 12.462], [5.19, 7.257, 13.003], [2.259, 6.286, 18.035], [0.545, 4.693, 16.668], [9.882, 10.341, 17.027], [4.537, 0.763, 15.824], [8.14, 8.166, 9.958], [3.322, 4.026, 14.552], [8.957, 1.306, 14.642], [10.43, 2.308, 15.454], [5.402, 8.6, 13.387], [0.43, 6.496, 11.918], [7.148, 5.831, 19.419], [2.239, 8.809, 18.092], [2.964, 3.168, 16.327], [7.633, 8.759, 16.653], [4.042, 1.776, 17.421], [10.063, 5.312, 14.192], [7.696, 6.771, 14.853], [5.832, 6.603, 15.179], [9.705, 7.998, 11.28], [8.956, 8.373, 14.973]]}, "structure_after_r2SCAN": {"cell_angstrom": [10.5, 10.5, 29.0], "elements": "O O O O Si O O Si O Si O Si O O O O O Si Si O O Si Si Si O Si O O O Si O O O Si Si O O O Si O Si O O Si O Si O O Si O O O O O Si O O O O O O Si O Si Si O O O Si O O Si O O Hf O O O O O Hf O Hf Hf O O O Hf Hf O Hf Hf O O Hf Hf O O O O O O O O O Hf O O Hf Hf O O O O O O O Hf O O O Hf Hf Hf O Hf Hf O O O Hf O O O Hf O O O Hf O Hf O Hf O O O O O O B O O Zr Zr O B O O O O O Zr O O Zr Zr Zr", "tags": "11101010110011101010101001111111010100000111000000000001100111001111000111221212221211212222211111112212122121221211212111211122221221122111212211111111111111111111111", "positions_angstrom": [[0.612, 7.415, 15.584], [5.363, 4.897, 14.469], [10.064, 3.965, 11.845], [5.884, 2.443, 5.613], [0.699, 3.072, 11.122], [0.564, 1.267, 5.528], [3.701, 3.144, 12.567], [8.22, 1.629, 8.413], [6.217, 5.845, 10.851], [2.614, 5.513, 10.323], [4.979, 0.571, 7.378], [3.121, 4.092, 7.796], [6.409, 1.626, 12.047], [0.555, 8.981, 9.979], [8.522, 6.036, 12.097], [8.508, 2.124, 5.374], [8.558, 5.808, 9.487], [9.2, 8.319, 5.99], [1.718, 8.338, 9.087], [8.0, 7.351, 5.384], [5.401, 0.425, 10.091], [5.835, 0.018, 8.632], [4.982, 6.636, 11.439], [1.862, 1.843, 8.89], [3.276, 1.653, 5.744], [4.412, 8.21, 8.897], [8.298, 1.759, 10.005], [3.507, 4.903, 9.129], [2.341, 5.618, 14.367], [0.922, 5.85, 15.151], [7.528, 3.802, 11.185], [1.962, 6.828, 9.662], [7.012, 6.582, 7.661], [10.038, 5.451, 12.496], [3.934, 6.487, 6.283], [3.121, 9.153, 9.148], [9.583, 1.3, 7.61], [5.411, 6.386, 5.588], [4.66, 1.943, 6.563], [0.157, 7.94, 5.341], [6.974, 6.236, 6.06], [8.911, 1.864, 12.541], [3.016, 1.882, 10.058], [7.799, 2.246, 11.461], [1.915, 0.639, 7.799], [9.534, 1.0, 6.006], [1.792, 3.168, 7.928], [2.84, 7.321, 5.424], [8.152, 7.243, 8.622], [7.395, 0.229, 8.225], [2.162, 9.77, 5.538], [4.149, 7.168, 7.724], [7.429, 4.682, 5.742], [3.195, 5.057, 6.508], [1.643, 8.293, 5.921], [3.853, 0.626, 12.168], [4.7, 7.794, 10.417], [9.048, 9.944, 5.739], [7.467, 2.858, 7.655], [3.609, 5.817, 11.593], [1.682, 4.295, 10.731], [5.384, 0.445, 11.693], [4.41, 3.12, 7.652], [1.981, 0.748, 6.153], [3.025, 1.95, 11.729], [0.493, 2.138, 9.8], [5.741, 8.936, 8.433], [1.447, 2.049, 12.157], [7.337, 3.072, 6.047], [9.196, 7.953, 7.593], [1.437, 8.235, 7.518], [7.729, 5.333, 10.822], [8.035, 10.222, 14.309], [0.898, 8.797, 19.571], [2.664, 0.704, 22.775], [0.911, 7.103, 23.199], [9.494, 3.716, 17.584], [2.667, 9.951, 21.191], [5.905, 9.07, 17.469], [6.164, 9.958, 21.188], [9.663, 0.705, 22.773], [6.164, 7.431, 21.388], [9.896, 10.378, 19.188], [6.164, 0.708, 22.772], [4.602, 6.167, 19.278], [8.11, 0.881, 19.218], [6.164, 2.181, 21.382], [7.713, 7.652, 17.791], [7.915, 8.545, 21.671], [7.914, 4.663, 23.144], [6.163, 5.958, 22.776], [0.915, 3.29, 21.673], [4.415, 4.662, 23.148], [1.209, 3.665, 19.027], [2.683, 5.038, 19.138], [0.988, 2.944, 16.95], [10.041, 1.188, 17.273], [4.274, 3.626, 19.454], [7.847, 1.861, 15.726], [0.906, 0.932, 19.637], [0.914, 4.66, 23.144], [9.664, 7.426, 21.378], [10.499, 10.388, 15.249], [7.917, 7.105, 23.198], [6.161, 3.507, 17.498], [7.915, 3.295, 21.67], [2.664, 7.424, 21.385], [9.59, 6.895, 17.774], [4.413, 8.543, 21.675], [9.625, 5.142, 18.983], [7.914, 9.913, 23.146], [0.912, 9.91, 23.142], [7.839, 3.555, 19.56], [2.664, 2.174, 21.384], [5.955, 6.631, 16.947], [4.525, 8.855, 19.619], [4.412, 7.103, 23.203], [6.057, 4.734, 19.09], [9.665, 2.177, 21.384], [9.645, 8.791, 12.9], [5.696, 8.73, 14.656], [6.627, 10.486, 15.758], [4.413, 3.294, 21.673], [6.19, 10.267, 19.128], [7.832, 8.781, 19.44], [2.578, 10.468, 19.051], [2.663, 5.954, 22.777], [6.163, 4.709, 21.19], [4.413, 1.854, 23.199], [4.415, 9.912, 23.148], [1.07, 7.589, 17.816], [7.913, 1.855, 23.197], [9.661, 9.954, 21.188], [0.926, 6.159, 19.338], [7.94, 2.396, 17.802], [9.665, 4.703, 21.187], [0.914, 1.852, 23.202], [4.421, 0.85, 19.03], [4.356, 7.712, 18.0], [2.424, 1.405, 17.515], [9.664, 5.956, 22.771], [6.387, 1.015, 17.545], [0.915, 8.54, 21.67], [2.666, 4.702, 21.192], [10.674, 9.493, 17.415], [5.854, 9.563, 12.376], [5.386, 7.293, 12.912], [2.789, 6.438, 17.58], [0.91, 4.969, 16.489], [10.454, 10.546, 16.597], [4.903, 1.046, 15.553], [8.089, 8.192, 9.93], [3.592, 4.103, 14.333], [9.309, 1.484, 14.443], [10.835, 2.577, 15.116], [5.612, 8.637, 13.3], [0.439, 6.539, 11.747], [7.686, 5.996, 19.02], [2.76, 8.957, 17.67], [3.197, 3.426, 16.187], [8.249, 9.202, 16.562], [4.44, 2.019, 17.214], [10.251, 5.415, 14.079], [8.058, 6.956, 15.015], [6.18, 6.603, 14.968], [9.744, 8.055, 11.146], [9.326, 8.595, 14.842]]}, "run_times": ["melt and quench of 2 cells with the learned potential PET-MAD, 64 runs (167 atoms): 2,121 to 6,222 s each on 4 vCPUs (AMD EPYC, Intel Xeon).", "r²SCAN relaxation, 128 runs (167 atoms): 126 to 1,137 s each on 16 vCPUs (AMD EPYC, Intel Xeon).", "HSE06 single point, 4 runs (167 atoms): 639 to 1,405 s each on 16 vCPUs (AMD EPYC, Intel Xeon)."]}